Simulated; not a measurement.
{"formula": "GaCrF5", "space_group": "C2/c", "property": "band gap", "method": {"name": "HSE06, without phonons or spin–orbit coupling", "program": "dft", "known_error": "In our tests on 44 magnetic insulators of 3d metals, HSE06 missed the measured gap, mostly an edge of absorption, by 0.7 eV on average, and was usually too wide."}, "notes": ["Excitations within a partly filled d shell can absorb light far below this gap.", "Coordinates of k are in the reciprocal axes of the conventional cell.", "The remaining notes are on the crystal's structure and ground state.", "r²SCAN+U can choose the wrong magnetic order, or give one to a crystal that really has none."], "structure": {"cell": {"a": 8.5, "b": 6.272, "c": 7.484, "beta": 116.08}, "sites": [["Ga", "4a", 0, 0, 0], ["Cr", "4e", 0, 0.4842, 0.25], ["F", "4e", 0, 0.0324, 0.25], ["F", "8f", 0.008, 0.2992, 0.9898], ["F", "8f", 0.2453, 0.0146, 0.6236]], "relaxed_in": "r²SCAN+U (U = 1 eV on Cr)", "starting_structure": "a calculated one from the Alexandria database"}, "values": {"band_gap_eV": 3.64, "gap_type": "indirect, but nearly direct", "valence_top_at": "zone-boundary point k = (1, 0, −0.5)", "conduction_bottom_at": "zone-boundary point k = (1, 0, 0)", "least_direct_gap_eV": 3.66, "least_direct_gap_at": "zone-boundary point k = (1, 0, 0)", "sizes_of_the_largest_moments_within_atomic_spheres_μB": {"Cr": 3.12}}, "ground_state": {"method": "r²SCAN+U", "program": "dft", "energy_above_hull_meV_per_atom": 60, "band_gap_eV": 1.85, "magnetic_order": "antiferromagnetic"}, "run_times": {"this_property": ["HSE06 single point with band energies (14 atoms, 45 k-points, bands at 7 k-points, spin-polarised): 55 s on 16 vCPUs (AMD EPYC)."]}}